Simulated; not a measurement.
{"series": "on α-cristobalite SiO₂(101) with 4.9 single silanols per nm²: first NbL₅ binds at O–H and loses L as HL; and in this step H₂O replaces the grafted group's L with OH, releasing HL", "what_changes": "the ligand L", "about": "These values are gathered from the members' own records, and the series may have further members that aren't given here. A pair of members is compared in the methods that have both. The methods disagree on it if two put it in opposite orders, each by more than any stated margin, and it's otherwise too close to tell if one is within that margin. Signs are counted likewise. A percentage is null where the mean size is within the margin. Agreement between methods doesn't show that they're right.", "quantities": [{"quantity": "the barrier from the lowest earlier minimum on the surface to the saddle, in eV", "methods_and_checks": ["Plane-wave PAW DFT on slabs in VASP 6.6.1, with no zero-point terms. A learned potential proposed the structures, r²SCAN+rVV10 converged them, and any other method is a single point on those. This sort of step missed our check against measurements. Against 4 measured apparent activation energies, of silanes with silica's OH and of water with Al–CH₃, with zero-point terms added, r²SCAN+rVV10 was off by 0.27 eV on average (31% of their mean size), and too low in 2. On the same structures the error was 0.26 eV (30%) in HSE06-D3(BJ), 0.28 eV (33%) in rev-vdW-DF2, 0.48 eV (56%) in RPBE. Of 5 differences over 0.3 eV between those cases, r²SCAN+rVV10 had the right sign in 3, and was off by 0.45 eV (55%) on average. One reference was measured in supercritical CO₂, and one is our slope through two measured rates. No barrier of a metal precursor, or on a nitride, was checked. As a rough test of energies, one molecule's ligand exchanges in r²SCAN+rVV10 released this share of a whole cycle's measured heat, which includes the film's condensation: 72% for Al₂O₃. These checks, and any counts of repeated searches, are from calculations in our DFT code, another code. On our DFT code's structures for 81 cases, VASP's barriers and energies differed from that code's by a mean 0.016 eV in r²SCAN+rVV10 (1.4% of their mean size), by 0.009 eV or less in HSE06-D3(BJ) and RPBE (under 1%), and by 0.031 eV in rev-vdW-DF2 (3%). In the 38 quickest of 64 cases that were repeated whole, r²SCAN+rVV10's values differed by a median 0.013 eV (1%). But three of those searches ended with another path or site, and had values up to fourfold, or 1.5 eV, apart. RPBE has no dispersion term, so can put a state that dispersion binds, as it does a large adsorbed molecule, far too high. The methods' agreement is therefore also counted without it. A value “on a cluster” is a hybrid's on the slab, corrected to the named method on a cluster that is cut from it, and so isn't independent of that hybrid's."], "members": [{"member": "Cl", "note": "Its own record lists a doubt.", "r²SCAN+rVV10": 0.9, "CCSD(T) on a cluster": 1.02, "HSE06-D3(BJ)": 0.92, "rev-vdW-DF2": 0.85, "RPBE": 0.87, "ωB97M-V on a cluster": 0.95}, {"member": "F", "r²SCAN+rVV10": 0.88, "CCSD(T) on a cluster": 0.89, "HSE06-D3(BJ)": 0.85, "rev-vdW-DF2": 0.87, "RPBE": 0.71, "ωB97M-V on a cluster": 0.89}, {"member": "OEt", "note": "Its own record lists a doubt. Its largest rise ends at a product far above its lowest.", "r²SCAN+rVV10": 0.26, "HSE06-D3(BJ)": 0.26, "rev-vdW-DF2": 0.29, "RPBE": 0.21, "ωB97M-V on a cluster": 0.31}], "agreement": {"margin": 0.03, "all methods but CCSD(T) on a cluster and RPBE and ωB97M-V on a cluster": {"on_each_member's_sign": {"agree": 3, "disagree": 0}, "on_each_pair's_order": {"agree": 2, "disagree": 0, "too_close_to_tell": 1}}, "all methods": {"on_each_member's_sign": {"agree": 3, "disagree": 0}, "on_each_pair's_order": {"agree": 2, "disagree": 0, "too_close_to_tell": 1}}, "HSE06-D3(BJ) against r²SCAN+rVV10": {"on_each_member's_sign": {"agree": 3, "disagree": 0}, "on_each_pair's_order": {"agree": 2, "disagree": 0, "too_close_to_tell": 1}, "mean_difference": -0.00333, "mean_absolute_difference_as_percent_of_the_mean_size": 2.5, "mean_absolute_difference_in_changes_between_members_as_percent_of_their_mean_size": 7.8}, "rev-vdW-DF2 against r²SCAN+rVV10": {"on_each_member's_sign": {"agree": 3, "disagree": 0}, "on_each_pair's_order": {"agree": 2, "disagree": 0, "too_close_to_tell": 1}, "mean_difference": -0.01, "mean_absolute_difference_as_percent_of_the_mean_size": 4.4, "mean_absolute_difference_in_changes_between_members_as_percent_of_their_mean_size": 12.5}, "RPBE against r²SCAN+rVV10": {"on_each_member's_sign": {"agree": 3, "disagree": 0}, "on_each_pair's_order": {"agree": 2, "disagree": 0, "too_close_to_tell": 1}, "mean_difference": -0.0833, "mean_absolute_difference_as_percent_of_the_mean_size": 12.3, "mean_absolute_difference_in_changes_between_members_as_percent_of_their_mean_size": 21.9}, "ωB97M-V on a cluster against r²SCAN+rVV10": {"on_each_member's_sign": {"agree": 3, "disagree": 0}, "on_each_pair's_order": {"agree": 2, "disagree": 0, "too_close_to_tell": 1}, "mean_difference": 0.0367, "mean_absolute_difference_as_percent_of_the_mean_size": 5.4, "mean_absolute_difference_in_changes_between_members_as_percent_of_their_mean_size": 6.2}, "CCSD(T) on a cluster against r²SCAN+rVV10": {"on_each_member's_sign": {"agree": 2, "disagree": 0}, "on_each_pair's_order": {"agree": 0, "disagree": 0, "too_close_to_tell": 1}, "mean_difference": 0.065, "mean_absolute_difference_as_percent_of_the_mean_size": 7.3, "mean_absolute_difference_in_changes_between_members_as_percent_of_their_mean_size": null}}}, {"quantity": "the largest rise on the whole way from the reactants to the products, any desorption included, in eV", "methods_and_checks": ["Plane-wave PAW DFT on slabs in VASP 6.6.1, with no zero-point terms. A learned potential proposed the structures, r²SCAN+rVV10 converged them, and any other method is a single point on those. This sort of step missed our check against measurements. Against 4 measured apparent activation energies, of silanes with silica's OH and of water with Al–CH₃, with zero-point terms added, r²SCAN+rVV10 was off by 0.27 eV on average (31% of their mean size), and too low in 2. On the same structures the error was 0.26 eV (30%) in HSE06-D3(BJ), 0.28 eV (33%) in rev-vdW-DF2, 0.48 eV (56%) in RPBE. Of 5 differences over 0.3 eV between those cases, r²SCAN+rVV10 had the right sign in 3, and was off by 0.45 eV (55%) on average. One reference was measured in supercritical CO₂, and one is our slope through two measured rates. No barrier of a metal precursor, or on a nitride, was checked. As a rough test of energies, one molecule's ligand exchanges in r²SCAN+rVV10 released this share of a whole cycle's measured heat, which includes the film's condensation: 72% for Al₂O₃. These checks, and any counts of repeated searches, are from calculations in our DFT code, another code. On our DFT code's structures for 81 cases, VASP's barriers and energies differed from that code's by a mean 0.016 eV in r²SCAN+rVV10 (1.4% of their mean size), by 0.009 eV or less in HSE06-D3(BJ) and RPBE (under 1%), and by 0.031 eV in rev-vdW-DF2 (3%). In the 38 quickest of 64 cases that were repeated whole, r²SCAN+rVV10's values differed by a median 0.013 eV (1%). But three of those searches ended with another path or site, and had values up to fourfold, or 1.5 eV, apart. RPBE has no dispersion term, so can put a state that dispersion binds, as it does a large adsorbed molecule, far too high. The methods' agreement is therefore also counted without it. A value “on a cluster” is a hybrid's on the slab, corrected to the named method on a cluster that is cut from it, and so isn't independent of that hybrid's."], "members": [{"member": "Cl", "note": "Its own record lists a doubt.", "r²SCAN+rVV10": 0.9, "CCSD(T) on a cluster": 1.02, "HSE06-D3(BJ)": 0.92, "rev-vdW-DF2": 0.85, "RPBE": 0.87, "ωB97M-V on a cluster": 0.95}, {"member": "F", "r²SCAN+rVV10": 1.43, "CCSD(T) on a cluster": 1.22, "HSE06-D3(BJ)": 1.3, "rev-vdW-DF2": 1.33, "RPBE": 0.95, "ωB97M-V on a cluster": 1.29}, {"member": "OEt", "note": "Its own record lists a doubt. Its largest rise ends at a product far above its lowest.", "r²SCAN+rVV10": 1.5, "HSE06-D3(BJ)": 1.29, "rev-vdW-DF2": 1.44, "RPBE": 0.37, "ωB97M-V on a cluster": 1.36}], "agreement": {"margin": 0.03, "all methods but CCSD(T) on a cluster and RPBE and ωB97M-V on a cluster": {"on_each_member's_sign": {"agree": 3, "disagree": 0}, "on_each_pair's_order": {"agree": 2, "disagree": 0, "too_close_to_tell": 1}}, "all methods": {"on_each_member's_sign": {"agree": 3, "disagree": 0}, "on_each_pair's_order": {"agree": 1, "disagree": 2}}, "HSE06-D3(BJ) against r²SCAN+rVV10": {"on_each_member's_sign": {"agree": 3, "disagree": 0}, "on_each_pair's_order": {"agree": 2, "disagree": 0, "too_close_to_tell": 1}, "mean_difference": -0.107, "mean_absolute_difference_as_percent_of_the_mean_size": 9.4, "mean_absolute_difference_in_changes_between_members_as_percent_of_their_mean_size": 38.3}, "rev-vdW-DF2 against r²SCAN+rVV10": {"on_each_member's_sign": {"agree": 3, "disagree": 0}, "on_each_pair's_order": {"agree": 3, "disagree": 0}, "mean_difference": -0.07, "mean_absolute_difference_as_percent_of_the_mean_size": 5.5, "mean_absolute_difference_in_changes_between_members_as_percent_of_their_mean_size": 8.3}, "RPBE against r²SCAN+rVV10": {"on_each_member's_sign": {"agree": 3, "disagree": 0}, "on_each_pair's_order": {"agree": 1, "disagree": 2}, "mean_difference": -0.547, "mean_absolute_difference_as_percent_of_the_mean_size": 42.8, "mean_absolute_difference_in_changes_between_members_as_percent_of_their_mean_size": 183.3}, "ωB97M-V on a cluster against r²SCAN+rVV10": {"on_each_member's_sign": {"agree": 3, "disagree": 0}, "on_each_pair's_order": {"agree": 3, "disagree": 0}, "mean_difference": -0.0767, "mean_absolute_difference_as_percent_of_the_mean_size": 8.6, "mean_absolute_difference_in_changes_between_members_as_percent_of_their_mean_size": 31.7}, "CCSD(T) on a cluster against r²SCAN+rVV10": {"on_each_member's_sign": {"agree": 2, "disagree": 0}, "on_each_pair's_order": {"agree": 1, "disagree": 0}, "mean_difference": -0.045, "mean_absolute_difference_as_percent_of_the_mean_size": 14.2, "mean_absolute_difference_in_changes_between_members_as_percent_of_their_mean_size": 62.3}}}, {"quantity": "the saddle's energy from the gas, in eV", "methods_and_checks": ["Plane-wave PAW DFT on slabs in VASP 6.6.1, with no zero-point terms. A learned potential proposed the structures, r²SCAN+rVV10 converged them, and any other method is a single point on those. This sort of step missed our check against measurements. Against 4 measured apparent activation energies, of silanes with silica's OH and of water with Al–CH₃, with zero-point terms added, r²SCAN+rVV10 was off by 0.27 eV on average (31% of their mean size), and too low in 2. On the same structures the error was 0.26 eV (30%) in HSE06-D3(BJ), 0.28 eV (33%) in rev-vdW-DF2, 0.48 eV (56%) in RPBE. Of 5 differences over 0.3 eV between those cases, r²SCAN+rVV10 had the right sign in 3, and was off by 0.45 eV (55%) on average. One reference was measured in supercritical CO₂, and one is our slope through two measured rates. No barrier of a metal precursor, or on a nitride, was checked. As a rough test of energies, one molecule's ligand exchanges in r²SCAN+rVV10 released this share of a whole cycle's measured heat, which includes the film's condensation: 72% for Al₂O₃. These checks, and any counts of repeated searches, are from calculations in our DFT code, another code. On our DFT code's structures for 81 cases, VASP's barriers and energies differed from that code's by a mean 0.016 eV in r²SCAN+rVV10 (1.4% of their mean size), by 0.009 eV or less in HSE06-D3(BJ) and RPBE (under 1%), and by 0.031 eV in rev-vdW-DF2 (3%). In the 38 quickest of 64 cases that were repeated whole, r²SCAN+rVV10's values differed by a median 0.013 eV (1%). But three of those searches ended with another path or site, and had values up to fourfold, or 1.5 eV, apart. RPBE has no dispersion term, so can put a state that dispersion binds, as it does a large adsorbed molecule, far too high. The methods' agreement is therefore also counted without it. A value “on a cluster” is a hybrid's on the slab, corrected to the named method on a cluster that is cut from it, and so isn't independent of that hybrid's."], "members": [{"member": "Cl", "note": "Its own record lists a doubt.", "r²SCAN+rVV10": -0.27, "CCSD(T) on a cluster": -0.09, "HSE06-D3(BJ)": -0.23, "rev-vdW-DF2": -0.21, "RPBE": 0.05, "ωB97M-V on a cluster": -0.17}, {"member": "F", "r²SCAN+rVV10": -0.09, "CCSD(T) on a cluster": 0.04, "HSE06-D3(BJ)": -0.03, "rev-vdW-DF2": -0.04, "RPBE": 0.26, "ωB97M-V on a cluster": 0.03}, {"member": "OEt", "note": "Its own record lists a doubt. Its largest rise ends at a product far above its lowest.", "r²SCAN+rVV10": -0.61, "HSE06-D3(BJ)": -0.54, "rev-vdW-DF2": -0.53, "RPBE": -0.12, "ωB97M-V on a cluster": -0.48}], "agreement": {"margin": 0.03, "all methods but CCSD(T) on a cluster and RPBE and ωB97M-V on a cluster": {"on_each_member's_sign": {"agree": 2, "disagree": 0, "too_close_to_tell": 1}, "on_each_pair's_order": {"agree": 3, "disagree": 0}}, "all methods": {"on_each_member's_sign": {"agree": 1, "disagree": 2}, "on_each_pair's_order": {"agree": 3, "disagree": 0}}, "HSE06-D3(BJ) against r²SCAN+rVV10": {"on_each_member's_sign": {"agree": 2, "disagree": 0, "too_close_to_tell": 1}, "on_each_pair's_order": {"agree": 3, "disagree": 0}, "mean_difference": 0.0567, "mean_absolute_difference_as_percent_of_the_mean_size": 17.5, "mean_absolute_difference_in_changes_between_members_as_percent_of_their_mean_size": 5.8}, "rev-vdW-DF2 against r²SCAN+rVV10": {"on_each_member's_sign": {"agree": 3, "disagree": 0}, "on_each_pair's_order": {"agree": 3, "disagree": 0}, "mean_difference": 0.0633, "mean_absolute_difference_as_percent_of_the_mean_size": 19.6, "mean_absolute_difference_in_changes_between_members_as_percent_of_their_mean_size": 5.8}, "RPBE against r²SCAN+rVV10": {"on_each_member's_sign": {"agree": 1, "disagree": 2}, "on_each_pair's_order": {"agree": 3, "disagree": 0}, "mean_difference": 0.387, "mean_absolute_difference_as_percent_of_the_mean_size": 119.6, "mean_absolute_difference_in_changes_between_members_as_percent_of_their_mean_size": 32.7}, "ωB97M-V on a cluster against r²SCAN+rVV10": {"on_each_member's_sign": {"agree": 2, "disagree": 0, "too_close_to_tell": 1}, "on_each_pair's_order": {"agree": 3, "disagree": 0}, "mean_difference": 0.117, "mean_absolute_difference_as_percent_of_the_mean_size": 36.1, "mean_absolute_difference_in_changes_between_members_as_percent_of_their_mean_size": 5.8}, "CCSD(T) on a cluster against r²SCAN+rVV10": {"on_each_member's_sign": {"agree": 1, "disagree": 1}, "on_each_pair's_order": {"agree": 1, "disagree": 0}, "mean_difference": 0.155, "mean_absolute_difference_as_percent_of_the_mean_size": 86.1, "mean_absolute_difference_in_changes_between_members_as_percent_of_their_mean_size": 27.8}}}, {"quantity": "the adsorption energy, in eV", "methods_and_checks": ["Plane-wave PAW DFT on slabs in VASP 6.6.1, with no zero-point terms. A learned potential proposed the structures, r²SCAN+rVV10 converged them, and any other method is a single point on those. This sort of step missed our check against measurements. Against 4 measured apparent activation energies, of silanes with silica's OH and of water with Al–CH₃, with zero-point terms added, r²SCAN+rVV10 was off by 0.27 eV on average (31% of their mean size), and too low in 2. On the same structures the error was 0.26 eV (30%) in HSE06-D3(BJ), 0.28 eV (33%) in rev-vdW-DF2, 0.48 eV (56%) in RPBE. Of 5 differences over 0.3 eV between those cases, r²SCAN+rVV10 had the right sign in 3, and was off by 0.45 eV (55%) on average. One reference was measured in supercritical CO₂, and one is our slope through two measured rates. No barrier of a metal precursor, or on a nitride, was checked. As a rough test of energies, one molecule's ligand exchanges in r²SCAN+rVV10 released this share of a whole cycle's measured heat, which includes the film's condensation: 72% for Al₂O₃. These checks, and any counts of repeated searches, are from calculations in our DFT code, another code. On our DFT code's structures for 81 cases, VASP's barriers and energies differed from that code's by a mean 0.016 eV in r²SCAN+rVV10 (1.4% of their mean size), by 0.009 eV or less in HSE06-D3(BJ) and RPBE (under 1%), and by 0.031 eV in rev-vdW-DF2 (3%). In the 38 quickest of 64 cases that were repeated whole, r²SCAN+rVV10's values differed by a median 0.013 eV (1%). But three of those searches ended with another path or site, and had values up to fourfold, or 1.5 eV, apart. RPBE has no dispersion term, so can put a state that dispersion binds, as it does a large adsorbed molecule, far too high. The methods' agreement is therefore also counted without it. A value “on a cluster” is a hybrid's on the slab, corrected to the named method on a cluster that is cut from it, and so isn't independent of that hybrid's."], "members": [{"member": "Cl", "note": "Its own record lists a doubt. In its adsorbed state a bond of the surface's own has already changed.", "r²SCAN+rVV10": -1.17, "CCSD(T) on a cluster": -1.1, "HSE06-D3(BJ)": -1.15, "rev-vdW-DF2": -1.06, "RPBE": -0.83, "ωB97M-V on a cluster": -1.13}, {"member": "F", "r²SCAN+rVV10": -0.97, "CCSD(T) on a cluster": -0.84, "HSE06-D3(BJ)": -0.89, "rev-vdW-DF2": -0.9, "RPBE": -0.45, "ωB97M-V on a cluster": -0.85}, {"member": "OEt", "note": "Its own record lists a doubt. Its largest rise ends at a product far above its lowest.", "r²SCAN+rVV10": -0.87, "HSE06-D3(BJ)": -0.81, "rev-vdW-DF2": -0.82, "RPBE": -0.33, "ωB97M-V on a cluster": -0.79}], "agreement": {"margin": 0.03, "all methods but CCSD(T) on a cluster and RPBE and ωB97M-V on a cluster": {"on_each_member's_sign": {"agree": 3, "disagree": 0}, "on_each_pair's_order": {"agree": 3, "disagree": 0}}, "all methods": {"on_each_member's_sign": {"agree": 3, "disagree": 0}, "on_each_pair's_order": {"agree": 3, "disagree": 0}}, "HSE06-D3(BJ) against r²SCAN+rVV10": {"on_each_member's_sign": {"agree": 3, "disagree": 0}, "on_each_pair's_order": {"agree": 3, "disagree": 0}, "mean_difference": 0.0533, "mean_absolute_difference_as_percent_of_the_mean_size": 5.3, "mean_absolute_difference_in_changes_between_members_as_percent_of_their_mean_size": 20.0}, "rev-vdW-DF2 against r²SCAN+rVV10": {"on_each_member's_sign": {"agree": 3, "disagree": 0}, "on_each_pair's_order": {"agree": 3, "disagree": 0}, "mean_difference": 0.0767, "mean_absolute_difference_as_percent_of_the_mean_size": 7.6, "mean_absolute_difference_in_changes_between_members_as_percent_of_their_mean_size": 20.0}, "RPBE against r²SCAN+rVV10": {"on_each_member's_sign": {"agree": 3, "disagree": 0}, "on_each_pair's_order": {"agree": 3, "disagree": 0}, "mean_difference": 0.467, "mean_absolute_difference_as_percent_of_the_mean_size": 46.5, "mean_absolute_difference_in_changes_between_members_as_percent_of_their_mean_size": 66.7}, "ωB97M-V on a cluster against r²SCAN+rVV10": {"on_each_member's_sign": {"agree": 3, "disagree": 0}, "on_each_pair's_order": {"agree": 3, "disagree": 0}, "mean_difference": 0.08, "mean_absolute_difference_as_percent_of_the_mean_size": 8.0, "mean_absolute_difference_in_changes_between_members_as_percent_of_their_mean_size": 26.7}, "CCSD(T) on a cluster against r²SCAN+rVV10": {"on_each_member's_sign": {"agree": 2, "disagree": 0}, "on_each_pair's_order": {"agree": 1, "disagree": 0}, "mean_difference": 0.1, "mean_absolute_difference_as_percent_of_the_mean_size": 9.3, "mean_absolute_difference_in_changes_between_members_as_percent_of_their_mean_size": 30.0}}}, {"quantity": "the reaction energy, in eV", "methods_and_checks": ["Plane-wave PAW DFT on slabs in VASP 6.6.1, with no zero-point terms. A learned potential proposed the structures, r²SCAN+rVV10 converged them, and any other method is a single point on those. This sort of step missed our check against measurements. Against 4 measured apparent activation energies, of silanes with silica's OH and of water with Al–CH₃, with zero-point terms added, r²SCAN+rVV10 was off by 0.27 eV on average (31% of their mean size), and too low in 2. On the same structures the error was 0.26 eV (30%) in HSE06-D3(BJ), 0.28 eV (33%) in rev-vdW-DF2, 0.48 eV (56%) in RPBE. Of 5 differences over 0.3 eV between those cases, r²SCAN+rVV10 had the right sign in 3, and was off by 0.45 eV (55%) on average. One reference was measured in supercritical CO₂, and one is our slope through two measured rates. No barrier of a metal precursor, or on a nitride, was checked. As a rough test of energies, one molecule's ligand exchanges in r²SCAN+rVV10 released this share of a whole cycle's measured heat, which includes the film's condensation: 72% for Al₂O₃. These checks, and any counts of repeated searches, are from calculations in our DFT code, another code. On our DFT code's structures for 81 cases, VASP's barriers and energies differed from that code's by a mean 0.016 eV in r²SCAN+rVV10 (1.4% of their mean size), by 0.009 eV or less in HSE06-D3(BJ) and RPBE (under 1%), and by 0.031 eV in rev-vdW-DF2 (3%). In the 38 quickest of 64 cases that were repeated whole, r²SCAN+rVV10's values differed by a median 0.013 eV (1%). But three of those searches ended with another path or site, and had values up to fourfold, or 1.5 eV, apart. RPBE has no dispersion term, so can put a state that dispersion binds, as it does a large adsorbed molecule, far too high. The methods' agreement is therefore also counted without it. A value “on a cluster” is a hybrid's on the slab, corrected to the named method on a cluster that is cut from it, and so isn't independent of that hybrid's."], "members": [{"member": "Cl", "note": "Its own record lists a doubt.", "r²SCAN+rVV10": -0.27, "CCSD(T) on a cluster": -0.28, "HSE06-D3(BJ)": -0.23, "rev-vdW-DF2": -0.25, "RPBE": -0.32, "ωB97M-V on a cluster": -0.33}, {"member": "F", "r²SCAN+rVV10": 0.22, "HSE06-D3(BJ)": 0.18, "rev-vdW-DF2": 0.18, "RPBE": 0.36}, {"member": "OEt", "note": "Its own record lists a doubt. Its largest rise ends at a product far above its lowest.", "r²SCAN+rVV10": 0.11, "HSE06-D3(BJ)": 0.08, "rev-vdW-DF2": 0.12, "RPBE": -0.27}], "agreement": {"margin": 0.03, "all methods but CCSD(T) on a cluster and RPBE and ωB97M-V on a cluster": {"on_each_member's_sign": {"agree": 3, "disagree": 0}, "on_each_pair's_order": {"agree": 3, "disagree": 0}}, "all methods": {"on_each_member's_sign": {"agree": 2, "disagree": 1}, "on_each_pair's_order": {"agree": 3, "disagree": 0}}, "HSE06-D3(BJ) against r²SCAN+rVV10": {"on_each_member's_sign": {"agree": 3, "disagree": 0}, "on_each_pair's_order": {"agree": 3, "disagree": 0}, "mean_difference": -0.01, "mean_absolute_difference_as_percent_of_the_mean_size": 18.3, "mean_absolute_difference_in_changes_between_members_as_percent_of_their_mean_size": 16.3}, "rev-vdW-DF2 against r²SCAN+rVV10": {"on_each_member's_sign": {"agree": 3, "disagree": 0}, "on_each_pair's_order": {"agree": 3, "disagree": 0}, "mean_difference": -0.00333, "mean_absolute_difference_as_percent_of_the_mean_size": 11.7, "mean_absolute_difference_in_changes_between_members_as_percent_of_their_mean_size": 12.2}, "RPBE against r²SCAN+rVV10": {"on_each_member's_sign": {"agree": 2, "disagree": 1}, "on_each_pair's_order": {"agree": 3, "disagree": 0}, "mean_difference": -0.0967, "mean_absolute_difference_as_percent_of_the_mean_size": 95.0, "mean_absolute_difference_in_changes_between_members_as_percent_of_their_mean_size": 106.1}}}]}